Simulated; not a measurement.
{"formula": "La2YRhPd2Sn3", "space_group": "Amm2", "property": "optical response and colour of a metal", "method": {"name": "r²SCAN", "program": "dft", "known_error": "In our tests on 21 metals, its reflectance near 633 nm missed the measured one by 4 percentage points in the median, but by 19 to 28 in copper, TiN and AuAl₂, and in an earlier test by 38 in VN."}, "notes": ["The spectrum is that of independent particles, without local fields or spin–orbit coupling. The free electrons' damping isn't calculated, but taken as 0.1 eV. The transitions between bands are smeared by 0.1 eV, and their lifetimes, which would smooth peaks and dips, are left out.", "A reflectance is a flat surface's at normal incidence, and the colour is that of its mirror reflection in daylight. They and ε are means over polarisations. The film is free-standing and has that mean ε, and the sunlight is AM1.5G. The sphere is far smaller than the wavelength, and a value for a range is a mean over photon energy.", "r²SCAN misplaces the f levels of La, so the transitions from or to them are unreliable.", "The lowest plasmon is taken as the first energy at which ε₁ rises through zero with an ε₂ under 2, or under 5 if that zero is sharp. The strongest peak of energy loss can lie far higher. Over 8 eV ε₁ often grazes zero, so the plasmon can be many eV wide, and another zero could have counted. Its energy hasn't been tested against measurement."], "values": {"unscreened_plasma_energy_of_free_electrons_eV": 2.78, "least_unscreened_plasma_energy_over_polarisations_eV": 2.36, "polarisation_of_plasmon_and_onset": "along a", "lowest_plasmon_eV": 13.3, "interband_onset_eV": null, "reflectance_percent": {"450 nm": 48, "550 nm": 47, "633 nm": 50, "650 nm": 51}, "permittivity_at_633_nm": {"ε1": 4.9, "ε2": 20}, "interband_ε2": {"0.5 eV": 20, "0.75 eV": 12, "1 eV": 19, "1.25 eV": 23, "1.5 eV": 26, "2 eV": 19, "3 eV": 15, "5 eV": 8.6}, "colour_CIELAB": {"L*": 75, "a*": 1, "b*": 0, "C*": 1}, "sunlight_absorbed_by_an_opaque_piece_percent": 50, "daylight_through_a_10_nm_film_percent": 25, "width_of_hyperbolic_range_eV": 0.0, "absorption_of_a_small_sphere_in_water_um2_per_um3": {"400 to 700 nm": 13, "700 to 1350 nm": 3.9}, "mean_interband_ε2_from_800_to_2500_nm": 20}, "structure": {"cell": {"a": 4.129, "b": 13.231, "c": 7.574}, "sites": [["La", "4d", 0, 0.2061, 0], ["Y", "2a", 0, 0, 0.3871], ["Rh", "2a", 0, 0, 0.7865], ["Pd", "4e", 0.5, 0.1623, 0.2936], ["Sn", "2b", 0.5, 0, 0.0425], ["Sn", "4e", 0.5, 0.1212, 0.666]], "relaxed_in": "r²SCAN", "starting_structure": "a calculated one from the Open Quantum Materials Database"}, "ground_state": {"method": "r²SCAN", "program": "dft", "energy_above_hull_meV_per_atom": 12, "magnetic_order": "none"}, "notes_on_the_results": {"notes": ["The free electrons' plasma energy is 2.78 eV (3.3 along a, 2.4 along b and 2.5 along c). The plasmon is given for light polarised along a, where the crystal conducts best. That polarisation's ε₁ first rises through zero at 0.62 eV, but with an ε₂ of 14 that is too damped to count as a plasmon. The lowest zero that is sharp, or has little loss, is the plasmon at 13.30 eV.", "Up to 8 eV, the mean ε₂ of the transitions between bands has a local peak of 26 at 1.5 eV. For light polarised along a, the ε₂ of the transitions between bands is already over 1 at 0.3 eV, the lowest energy that is looked at, so no onset is given. A clear window, in which it stays under 1 just above the plasmon, is looked for only where the plasmon lies under 5 eV.", "The absorption of a small sphere of it in water has no strong, clear peak between 0.5 and 5 eV, but rises to 59 μm² per μm³ by 5 eV. The sphere's plasmon needs ε₁ near −3.5 and a small ε₂.", "From 3.53 eV to 3.94 eV, ε₁ is negative for one polarisation and positive for another, and that is the widest of several such stretches. But to count as hyperbolic it has to be larger in size than ε₂ in both, and no such range is 0.05 eV wide. Within that stretch it comes nearest at 3.56 eV, where ε is −0.28 + 17i along a, 0.87 + 14i along b and −1.2 + 16i along c."]}, "run_times": {"this_property": ["r²SCAN single point with independent-particle optics (9 atoms, 288 k-points, 72-point k-mesh for the optics, 169 bands, k·p interpolation between the k-points): 2.6 min on 4 vCPUs (AMD EPYC)."]}}